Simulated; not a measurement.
{"fragment": "tmeda", "formula": "C6H16N2", "abbreviations": {"tmeda": "tetramethylethylenediamine, C6H16N2"}, "face": "CoSi(100)", "about": "Part of a network of reactions for the thermal atomic layer deposition of CoSi on itself. The slab was cut from the crystal at rev-vdW-DF2's lattice (a = 4.419 Å), and is 7.5 Å thick, with its lowest 50% of atoms held and Co and Si outermost. In rev-vdW-DF2 it had the lowest surface energy, by only 1 to 3%, of 29 endings of 6 low-index faces that aren't polar, each in its smallest cell, at chemical potentials midway between those of the film's equilibria with its two neighbouring solids. In rev-vdW-DF2's tests of this slab with Cl, CO and an adatom, a finer k-mesh than the energies' moved an energy of adsorption by up to 0.008 eV (0.5%), a wider cell (where the site was the same) by 0.005 eV (0.3%), and more held layers by 0.01 eV (0.7%), where the percentages are of those energies' mean size. The clean slab has no moment in rev-vdW-DF2, but r²SCAN+rVV10 has a magnetic state that is 20 meV an atom lower, which isn't used.", "method": "Plane-wave PAW DFT. rev-vdW-DF2 made the structures and vibrations, from starts that learned potentials proposed, and r²SCAN+rVV10, optB88-vdW and RPBE are single points on those structures. optB88-vdW is close kin to rev-vdW-DF2, so their agreement shows little, and RPBE has no dispersion, so it binds large fragments too weakly. A star marks what is adsorbed. Each fragment is alone in its cell on a clean face, where a film that grows is crowded and rough. Energies are electronic, with no zero-point energy unless they say so. The slab is Co48Si48, with its lowest 48 atoms held, in a cell of 1.17 nm² by 25 Å, with a dipole correction. Its k-mesh is 2×2 shifted for structures and 3×3 for energies, which are extrapolated from a Gaussian smearing of 0.2 eV. Each energy had a search for lower electronic states. rev-vdW-DF2's also tested for a magnet, and the other methods have spin only where it found one. Free molecules and solids were relaxed in rev-vdW-DF2 too, in cells and meshes of their own, and each method has one cutoff for them and the slab. Atoms count as bonded within 1.22 times the sum of their covalent radii plus 0.1 Å, and hollows of different stacking aren't told apart. Wavenumbers are with the slab held still, so by the reduced mass the stretch of a bond to one of its atoms is too low, by up to about half where that atom is much the lighter.", "search": "The learned potential PET-MAD relaxed 112 starts, which were made by docking it at random sites. It then tried 96 changes to the lowest. Another learned potential relaxed 144 more starts. DFT relaxed 3 of the proposed structures.", "known_errors": ["Against 9 binding energies of H, O and small molecules on Ru, Rh and Ir, derived from measurements, the mean absolute error was 0.33 eV (29% of the mean size) in rev-vdW-DF2, 0.49 (43%) in r²SCAN+rVV10, 0.33 (29%) in optB88-vdW and 0.29 (25%) in RPBE. In rev-vdW-DF2, all of them were too strong. RPBE's error is mostly that of NH₃ and two alkanes, which it binds too weakly or not at all. In rev-vdW-DF2, 7 differences between them of over 0.2 eV (0.61 on average) were 25% off, and 100% had the right sign. So rev-vdW-DF2 missed our pass mark (0.2 eV and 25%, with differences under 50% off and 85% right in sign). Trends between faces are barely tested. No measured case had a halogen, a precursor or a large ligand, or was on Mo or a compound.", "A random 75 early fragments were searched again, about three times as hard and from another seed. In rev-vdW-DF2 that found a state over 0.1 eV lower (3% of a mean formation energy) in 6 of them, by at most 0.8 eV. The larger ones among them had had about 50 to 65 starts on PET-MAD, where later ones have 112."], "adsorption_energy_eV": {"reaction": "tmeda(g) → tmeda*", "rev-vdW-DF2": -2.02, "r²SCAN+rVV10": -2.29, "optB88-vdW": -2.11, "RPBE": -0.14, "range": "2.15 eV, 131% of their mean size (0.27 eV without RPBE)", "signs": "agree"}, "formation_energy_eV": {"reaction": "6 CH4(g) + 2 NH3(g) → tmeda* + 7 H2(g)", "rev-vdW-DF2": 3.73, "r²SCAN+rVV10": 4.19, "optB88-vdW": 3.6, "RPBE": 7.02, "range": "3.42 eV, 74% of their mean size (0.59 eV without RPBE)", "signs": "agree"}, "desorption": {"about": "Whole, by detailed balance with an ideal gas, assuming that every collision sticks with no barrier, on 15 sites a nm². It may react sooner. The adsorbate's atoms vibrate harmonically on a rigid slab, with imaginary modes and those under 50 cm⁻¹ raised to that, which understates the entropy of what is loosely bound.", "°C": [200, 300, 400], "rev-vdW-DF2_zero_point_change_on_adsorbing_eV": 0.11, "free_energy_of_adsorption_at_10_Pa_eV": {"rev-vdW-DF2": [-0.42, -0.11, 0.2], "r²SCAN+rVV10": [-0.69, -0.38, -0.07], "optB88-vdW": [-0.51, -0.19, 0.12]}, "log10_rate_constant_per_s": {"rev-vdW-DF2": [-0.6, 2.9, 5.3], "r²SCAN+rVV10": [-3.5, 0.5, 3.3], "optB88-vdW": [-1.5, 2.1, 4.7], "range": [2.9, 2.4, 2.0]}, "unbound_at_this_structure_or_too_weakly_bound_for_a_rate_in": ["RPBE"]}, "in_rev-vdW-DF2": {"bonded": "N to 1 Co (×2)", "bonds_to_the_slab_Å": {"N5–Co(s)": [2.18], "N16–Co(s)": [2.14]}, "own_bonds_Å": {"C1–N5": 1.49, "N5–C6": 1.48, "N5–C10": 1.5, "C10–C13": 1.53, "C13–N16": 1.51, "N16–C17": 1.48, "N16–C21": 1.48}, "bader_charge_e": 0.11, "bader_charges_e": {"C1": 0.29, "N5": -0.9, "C6": 0.29, "C10": 0.28, "C13": 0.27, "N16": -0.9, "C17": 0.29, "C21": 0.28}, "work_function_eV": {"clean": 4.79, "with_it": 3.34}, "d_band_centre_of_the_bonded_atoms_when_clean_eV": -1.05, "largest_move_of_a_slab_atom_Å": 0.2, "wavenumbers_cm-1": "70 77 87 143 164 180 203 222 226 279 292 316 317 341 343 356 445 452 460 483 524 778 801 858 944 957 996 1006 1032 1052 1082 1088 1118 1137 1161 1162 1208 1211 1269 1290 1337 1374 1384 1393 1410 1413 1418 1423 1424 1427 1431 1439 1441 1444 1450 1458 2870 2875 2876 2882 2886 2895 2934 2968 2978 2981 3001 3004 3027 3028 3037 3040", "poses_and_their_eV_above_it_on_the_structures_mesh": [["N to 1 Co (×2)", 0.0], ["N to 1 Co (×2)", 0.12], ["N to 1 Si; N to 1 Co", 0.22]], "structure_Å": "C1 0.00 0.00 2.84; H2 -0.88 -0.51 2.42; H3 0.90 -0.57 2.59; H4 -0.10 0.06 3.95; N5 0.11 1.37 2.27; C6 1.34 1.99 2.82; H7 2.20 1.37 2.54; H8 1.28 2.05 3.93; H9 1.49 2.99 2.40; C10 -1.11 2.10 2.75; H11 -1.96 1.65 2.21; H12 -1.25 1.85 3.82; C13 -1.08 3.62 2.60; H14 -0.35 3.93 1.84; H15 -0.76 4.06 3.57; N16 -2.38 4.27 2.22; C17 -3.53 3.66 2.94; H18 -4.42 4.27 2.75; H19 -3.33 3.65 4.03; H20 -3.73 2.65 2.58; C21 -2.28 5.69 2.65; H22 -3.17 6.23 2.32; H23 -1.39 6.15 2.19; H24 -2.19 5.74 3.76; Co(s) 0.31 1.18 0.11; Co(s) -2.74 4.25 0.10"}, "run_times": ["a search for a fragment's poses with the learned potential PET-MAD (120 atoms): 1,331 s on 16 vCPUs (AMD EPYC).", "relaxations with a learned potential, and not DFT (120 atoms): 34 s on one shared H100.", "rev-vdW-DF2 relaxation of a slab, 4 runs (96 to 120 atoms): 26 to 157 s each on 16 vCPUs (AMD EPYC).", "rev-vdW-DF2 single point on a slab, with a search for lower electronic states, 3 runs (96 to 120 atoms): 18 to 767 s each on 16 vCPUs (AMD EPYC).", "r²SCAN+rVV10 single point on a slab, with a search for lower electronic states, 2 runs (96 to 120 atoms): 173 to 419 s each on 16 vCPUs (AMD EPYC).", "optB88-vdW single point on a slab, with a search for lower electronic states, 2 runs (96 to 120 atoms): 42 to 76 s each on 16 vCPUs (AMD EPYC).", "RPBE single point on a slab, with a search for lower electronic states, 2 runs (96 to 120 atoms): 36 to 69 s each on 16 vCPUs (AMD EPYC).", "rev-vdW-DF2 force constants of an adsorbate by finite differences in the DFT code, 4 runs (120 atoms): 841 to 1,109 s each on 16 vCPUs (AMD EPYC)."]}